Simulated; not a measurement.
{"film": "amorphous Zr₂Al₂O₇", "guest": "Pb", "method": "Plane-wave PAW DFT in our DFT code, at Γ, in fixed periodic cells with one added atom of the guest. Many starts were proposed by a learned potential, and r²SCAN found every structure here, with a cutoff of 330 eV, coarse grids and a held total spin. Energies are single points at those structures, with a free spin and the program's search for lower electronic states, in r²SCAN, r²SCAN+rVV10 and PBEsol at 570 eV, and in HSE06 and DD-PBE0 at 510 eV. (The cutoffs are smooth, and the program's warnings quote their upper ends, 10% higher.) Another method may prefer another site, spin or path than r²SCAN's. DD-PBE0 is PBE0 with 1/ε∞ of exact exchange, here 0.26. A full shell with a wide gap was tested for a magnetic state only in r²SCAN. There is no spin–orbit coupling, and no thermal or zero-point term. A cell's highest filled and lowest empty Kohn–Sham levels are given where they lie at the guest, shifted for its images, which can put them outside the gap.", "cells": "The film is modelled by 6 periodic cells, with no surface, which were chosen from 8 for a low energy and a wide gap. First the learned potential PET-MAD-S 1.6 quenched them from the melt at a median rate of about 60 K/ps, with springs to keep hot anions from pairing. r²SCAN, in an earlier build of our DFT code, then aged each by keeping whichever of over 100 local disturbances lowered it, and r²SCAN+rVV10 relaxed it to zero stress. This record uses 2 of them.", "check_against_measurements": "We found no measured energy of solution or charge level to check these against. Ten ions' bonds in silica, two silicate glasses and As₂Se₃ were a mean of 3.7% from those in X-ray absorption, and mostly too long, which missed our mark of 3%. The measured ions have compensating charges nearby, which these lack, and six are in a glass of another composition.", "known_errors": "Cells scatter by a median 0.14 eV, and in 10 trials another seed's first search moved the stablest energy by a mean of 0.15 eV (each about 6% of a typical one), and at worst by 0.65 eV. In cells four times as large, 9 energies at charge +1 moved by a mean of 0.02 eV (about 1%), 16 at +2 by 0.10 eV (2%), and 10 at higher charges by 0.25 eV (5%), and at worst by 0.53 eV. About a tenth of charged sites have a potential that is centred away from the guest, and can be further off. VASP's r²SCAN, at the same structures, differed from 21 energies of solution by a mean of 0.04 eV (1.5%). A search twice as hard found a site over 0.1 eV lower for 16 of 81 charges, and ended that much higher for 3. Real films have rarer and deeper sites, and other defects, than a few small cells do, and their density may differ.", "film_alone": {"atoms_in_a_cell": {"Al": 20, "O": 70, "Zr": 20}, "density_g_per_cm3": 4.74, "r²SCAN_permittivity_at_Γ_as_a_median_of_three_cells": {"static": 15.85, "optical": 3.91}, "gap_at_Γ_eV": {"r²SCAN": 4.27, "r²SCAN+rVV10": 4.26, "PBEsol": 3.74, "HSE06": 5.4, "DD-PBE0": 6.26}}, "definitions": "An energy of solution is that of moving one atom from its own crystal (fcc Pb, relaxed in each semilocal method on a dense mesh), or from the vacuum, to the lowest site found in a cell. Any electrons go to or from the middle of that method's gap. A real contact sets another Fermi level, and each eV higher adds the charge × 1 eV, so a negative energy needn't mean that the metal dissolves. A charge is the whole cell's, and needn't be the guest's oxidation state. Its images are corrected by Kumagai and Oba's scheme. Charges from 0 to +4 were tried. A learned potential relaxed over 100 starts in a cell, in its voids and its bonds, and at each charge r²SCAN relaxed the lowest few and some others. In cell 1 r²SCAN also started from low sites found there for Ca, In and W. In cell 2 r²SCAN also started from low sites found there for La, Sn and Y. The guest replaces no atom, so a slow reaction with the film could end lower. A charge has values only if r²SCAN leaves no loose electron, hole or spin in the film in at least half of the cells, though the film's own bonds may take up or give a pair of electrons. A level under 0 or over the gap lies in a band. Two of the film's atoms count as bonded up to 0.33 Å over their covalent radii's sum, unless both are Si, Ge, B or P and they share two or more N, O or C neighbours. A bond is listed as broken or made only if their distance also changes by over 0.5 Å, and a metal's contacts with metals, Si or Ge aren't listed.", "stablest_charge_at_mid-gap": {"r²SCAN": "+2", "r²SCAN+rVV10": "+2", "PBEsol": "+2", "HSE06": "+2", "DD-PBE0": "+2"}, "its_mean_energy_of_solution_eV": {"from_its_crystal": {"r²SCAN": 1.01, "r²SCAN+rVV10": 0.7, "PBEsol": 0.79}, "from_the_free_atom": {"r²SCAN": -1.8, "r²SCAN+rVV10": -2.4, "PBEsol": -2.56, "HSE06": -1.81, "DD-PBE0": -1.88}}, "references'_moments_μB": {"the_free_atom": 2.0}, "mean_charge_levels_over_the_valence_edge_eV": {"r²SCAN": {"+4/+2": 0.67, "+2/+1": 3.09, "+1/0": 3.32}, "r²SCAN+rVV10": {"+4/+2": 0.66, "+2/+1": 3.09, "+1/0": 3.31}, "PBEsol": {"+4/+2": 0.47, "+2/+1": 2.74, "+1/0": 2.95}, "HSE06": {"+4/+2": 1.48, "+2/+1": 3.85, "+1/0": 4.08}, "DD-PBE0": {"+4/+2": 1.93, "+2/+1": 4.32, "+1/0": 4.54}}, "methods_agree_on": {"the_stablest_charge": true, "the_sign_from_its_crystal": true, "the_sign_from_the_free_atom": true}, "by_charge": {"0": {"mean_from_its_crystal_eV": {"r²SCAN": 3.14, "r²SCAN+rVV10": 2.84, "PBEsol": 2.74}, "mean_from_the_free_atom_eV": {"r²SCAN": 0.33, "r²SCAN+rVV10": -0.26, "PBEsol": -0.6, "HSE06": 0.72, "DD-PBE0": 0.72}, "r²SCAN_lowest_sites": {"cell 1": {"from_its_crystal_eV": 3.52, "film's_bonds_changed": {"broken": {"Al–O": 2, "Zr–O": 6}, "made": {"Al–O": 3, "Zr–O": 7}}, "neighbours_Å": "O 2.52, O 2.54, O 2.61, O 2.62, O 2.63, Al 2.81, Zr 2.89, Zr 2.93", "guest's_Bader_charge_e": 0.55, "cell's_moment_μB": 0, "highest_filled_level": {"over_the_film's_valence_edge_eV": 2.43, "share_on_the_guest": 0.29}, "atoms_within_3.6_Å_of_the_guest_xyz": "O 0.40 -1.92 -1.59; O -2.53 0.15 -0.06; O -0.86 2.43 0.40; O 1.34 1.09 1.98; O 1.44 -1.65 1.45; Al 2.42 -0.22 1.40; O 2.80 0.05 -0.28; Zr -2.11 -1.08 1.65; Zr -0.85 2.27 -1.64; Al -0.63 -0.88 -2.81; O -1.67 0.85 2.46; O -2.07 -1.69 -1.90; O -1.00 -2.76 1.62; O 1.12 2.19 -2.29; O -1.57 0.71 -2.90; Zr -1.02 -3.17 -0.55; Al 2.11 -1.81 -2.27"}, "cell 2": {"from_its_crystal_eV": 2.77, "film's_bonds_changed": {"broken": {"Al–O": 3, "Zr–O": 4}, "made": {"Al–O": 5, "Zr–O": 4}}, "neighbours_Å": "O 2.21, O 2.54, O 2.56, O 2.59, O 2.62, O 2.65", "guest's_Bader_charge_e": 1.37, "cell's_moment_μB": 0, "atoms_within_3.6_Å_of_the_guest_xyz": "O -1.22 1.44 1.15; O -0.77 -1.04 2.18; O -0.65 -2.35 -0.78; O -2.51 -0.60 -0.13; O 0.03 2.30 -1.25; O 1.98 -0.18 1.76; O -0.55 0.30 -2.95; O 2.61 1.54 -0.22; Zr 0.57 -1.78 -2.43; Al -0.77 2.98 0.34; Zr -2.52 0.25 2.10; O 1.98 -0.29 -2.64; O 1.06 3.15 0.75; Al 3.22 -1.20 1.06"}}}, "+1": {"mean_from_its_crystal_eV": {"r²SCAN": 1.96, "r²SCAN+rVV10": 1.66, "PBEsol": 1.66}, "mean_from_the_free_atom_eV": {"r²SCAN": -0.85, "r²SCAN+rVV10": -1.44, "PBEsol": -1.68, "HSE06": -0.66, "DD-PBE0": -0.69}, "r²SCAN_lowest_sites": {"cell 1": {"from_its_crystal_eV": 2.41, "charge_correction_in_that_eV": -0.03, "film's_bonds_changed": {"broken": {"Al–O": 7, "Zr–O": 12}, "made": {"Al–O": 15, "Zr–O": 16}}, "neighbours_Å": "O 2.28, O 2.47, O 2.65, O 2.66, O 2.69, Zr 3.09", "guest's_Bader_charge_e": 1.18, "cell's_moment_μB": 1.0, "guest's_Hirshfeld_moment_μB": 0.24, "highest_filled_level": {"over_the_film's_valence_edge_eV": 2.61, "share_on_the_guest": 0.21}, "atoms_within_3.6_Å_of_the_guest_xyz": "O 1.39 -1.17 -1.38; O -0.82 1.39 -1.87; O -2.08 1.52 0.63; O -2.15 -1.56 0.12; O 0.55 -2.34 1.20; O 0.45 2.88 0.18; Al 1.55 -2.64 -0.30; O 0.27 1.73 2.53; Zr 2.15 1.77 1.35; Al -2.55 1.60 -1.16; O 3.27 0.61 -0.40; Al -0.86 2.83 1.58; Zr -1.68 -2.20 1.96; O 2.55 -0.20 2.24; O -0.28 -1.03 3.25; O 0.12 -3.28 -1.20; Al -0.30 3.17 -1.61; Al 2.97 -0.40 -1.99"}, "cell 2": {"from_its_crystal_eV": 1.52, "charge_correction_in_that_eV": 0.08, "film's_bonds_changed": {"broken": {"Al–O": 3, "Zr–O": 4}, "made": {"Al–O": 5, "Zr–O": 4}}, "neighbours_Å": "O 2.23, O 2.52, O 2.55, O 2.58, O 2.63, O 2.66", "guest's_Bader_charge_e": 1.39, "cell's_moment_μB": 1.0, "atoms_within_3.6_Å_of_the_guest_xyz": "O -1.23 1.46 1.15; O -0.75 -1.02 2.18; O -0.64 -2.34 -0.80; O -2.50 -0.59 -0.13; O 0.02 2.30 -1.26; O 1.98 -0.18 1.78; O -0.54 0.26 -2.95; O 2.60 1.54 -0.21; Zr 0.57 -1.78 -2.45; Al -0.78 2.99 0.34; Zr -2.52 0.27 2.08; O 1.98 -0.29 -2.63; O 1.04 3.16 0.75"}}}, "+2": {"mean_from_its_crystal_eV": {"r²SCAN": 1.01, "r²SCAN+rVV10": 0.7, "PBEsol": 0.79}, "mean_from_the_free_atom_eV": {"r²SCAN": -1.8, "r²SCAN+rVV10": -2.4, "PBEsol": -2.56, "HSE06": -1.81, "DD-PBE0": -1.88}, "r²SCAN_lowest_sites": {"cell 1": {"from_its_crystal_eV": 1.52, "charge_correction_in_that_eV": 0.1, "film's_bonds_changed": {"broken": {"Al–O": 6, "Zr–O": 13}, "made": {"Al–O": 15, "Zr–O": 14}}, "neighbours_Å": "O 2.31, O 2.32, O 2.40, O 2.54, Zr 3.14", "guest's_Bader_charge_e": 1.38, "cell's_moment_μB": 0, "lowest_empty_level": {"over_the_film's_valence_edge_eV": 3.39, "share_on_the_guest": 0.17}, "atoms_within_3.6_Å_of_the_guest_xyz": "O 1.49 -1.13 -1.35; O -1.82 -1.42 0.17; O -0.66 1.40 -1.83; O -1.93 1.54 0.60; O 0.66 -2.34 1.25; O 0.65 2.90 0.26; O 0.41 1.64 2.47; Al 1.67 -2.59 -0.25; Zr 2.26 1.66 1.41; Al -2.44 1.69 -1.23; Al -0.71 2.83 1.62; Zr -1.47 -2.19 2.05; O 3.31 0.67 -0.35; O 2.62 -0.20 2.18; O 0.24 -3.24 -1.16; O -0.13 -1.02 3.34; Al -0.11 3.20 -1.55; O -2.98 0.11 -1.97"}, "cell 2": {"from_its_crystal_eV": 0.51, "charge_correction_in_that_eV": 0.52, "film's_bonds_changed": {"broken": {"Al–O": 12, "Zr–O": 15}, "made": {"Al–O": 13, "Zr–O": 16}}, "neighbours_Å": "O 2.40, O 2.47, O 2.54, O 2.56, O 2.69, O 2.71, O 2.71", "guest's_Bader_charge_e": 1.44, "cell's_moment_μB": 0, "highest_filled_level": {"over_the_film's_valence_edge_eV": -0.12, "share_on_the_guest": 0.14}, "atoms_within_3.6_Å_of_the_guest_xyz": "O -2.09 -0.68 0.96; O -1.96 0.52 -1.40; O -0.35 -1.07 -2.27; O 1.76 -1.85 -0.15; O -0.76 -2.57 -0.25; O 0.44 -1.48 2.22; O 2.45 0.88 -0.75; O 1.45 1.32 2.06; O 0.48 1.72 -2.40; O -1.69 1.93 1.53; Al -1.09 0.51 -2.94; Al -0.07 2.30 2.20; O 0.53 3.17 0.55; Al 3.03 -0.87 -1.00; Zr -2.27 -1.83 -1.59; Al 1.97 -2.15 1.61; Al 1.15 -0.10 3.29; Al 2.17 1.17 -2.48; Al 0.75 -3.31 -0.93; Zr -1.92 -2.60 1.52"}}}, "+3": {"mean_from_its_crystal_eV": {"r²SCAN": 2.75, "r²SCAN+rVV10": 2.46, "PBEsol": 2.48}, "mean_from_the_free_atom_eV": {"r²SCAN": -0.06, "r²SCAN+rVV10": -0.64, "PBEsol": -0.86, "HSE06": -0.25, "DD-PBE0": -0.33}, "r²SCAN_lowest_sites": {"cell 1": {"from_its_crystal_eV": 2.95, "charge_correction_in_that_eV": 0.51, "film's_bonds_changed": {"broken": {"Al–O": 11, "Zr–O": 17}, "made": {"Al–O": 14, "Zr–O": 19}}, "neighbours_Å": "O 2.19, O 2.20, O 2.23, O 2.30, O 2.50, O 2.62", "guest's_Bader_charge_e": 1.69, "cell's_moment_μB": 1.0, "guest's_Hirshfeld_moment_μB": 0.27, "highest_filled_level": {"over_the_film's_valence_edge_eV": 0.46, "share_on_the_guest": 0.28}, "lowest_empty_level": {"over_the_film's_valence_edge_eV": 1.11, "share_on_the_guest": 0.29}, "atoms_within_3.6_Å_of_the_guest_xyz": "O -1.15 -1.30 1.34; O -1.63 1.39 0.51; O 1.30 -0.11 1.81; O 1.84 -0.11 -1.38; O -0.04 -2.14 -1.28; O -0.65 0.67 -2.45; Al 1.18 0.98 -2.73; O -2.89 -0.97 -0.73; Zr -2.87 -0.01 1.40; Al 1.41 -1.76 -2.29; Al -0.91 2.98 0.91; Al -1.84 -2.15 -1.63; Zr -0.07 -0.60 3.34; O 0.84 3.39 0.64; Al -1.34 2.32 -2.38; Zr 3.54 -0.61 -0.18"}, "cell 2": {"from_its_crystal_eV": 2.56, "charge_correction_in_that_eV": 1.02, "film's_bonds_changed": {"broken": {"Al–O": 12, "Zr–O": 14}, "made": {"Al–O": 12, "Zr–O": 16}}, "neighbours_Å": "O 2.28, O 2.46, O 2.47, O 2.48, O 2.53, O 2.53, O 2.61", "guest's_Bader_charge_e": 1.64, "cell's_moment_μB": 1.0, "guest's_Hirshfeld_moment_μB": 0.2, "highest_filled_level": {"over_the_film's_valence_edge_eV": -0.39, "share_on_the_guest": 0.2}, "lowest_empty_level": {"over_the_film's_valence_edge_eV": 0.1, "share_on_the_guest": 0.21}, "atoms_within_3.6_Å_of_the_guest_xyz": "O -2.04 -0.49 0.91; O 1.74 -1.72 -0.19; O -0.34 -0.89 -2.28; O 0.44 -1.23 2.10; O -1.97 0.66 -1.44; O -0.79 -2.39 -0.28; O 2.31 0.98 -0.71; O 1.36 1.47 2.00; O 0.46 1.89 -2.42; O -1.75 2.09 1.50; Al -1.01 0.75 -2.92; Al 1.96 -2.01 1.59; Al 3.01 -0.77 -1.05; Al -0.14 2.46 2.17; Zr -2.31 -1.68 -1.66; Al 0.70 -3.19 -0.98; O 0.49 3.34 0.52; Al 1.06 0.07 3.26; Zr -2.00 -2.44 1.49; Al 2.13 1.32 -2.49"}}}, "+4": {"mean_from_its_crystal_eV": {"r²SCAN": 3.94, "r²SCAN+rVV10": 3.64, "PBEsol": 3.58}, "mean_from_the_free_atom_eV": {"r²SCAN": 1.13, "r²SCAN+rVV10": 0.54, "PBEsol": 0.23, "HSE06": 0.62, "DD-PBE0": 0.53}, "r²SCAN_lowest_sites": {"cell 1": {"from_its_crystal_eV": 3.95, "charge_correction_in_that_eV": 1.08, "film's_bonds_changed": {"broken": {"Al–O": 11, "Zr–O": 18}, "made": {"Al–O": 13, "Zr–O": 20}}, "neighbours_Å": "O 2.10, O 2.12, O 2.13, O 2.16, O 2.21, O 2.28", "guest's_Bader_charge_e": 2.17, "cell's_moment_μB": 0, "lowest_empty_level": {"over_the_film's_valence_edge_eV": 1.89, "share_on_the_guest": 0.3}, "atoms_within_3.6_Å_of_the_guest_xyz": "O -0.55 0.78 -1.87; O -1.38 1.40 0.79; O 1.48 -0.16 1.52; O -1.04 -1.22 1.44; O 1.83 -0.03 -1.24; O -0.01 -2.00 -1.10; O -2.82 -0.86 -0.52; Al 1.16 1.07 -2.59; Al 1.45 -1.67 -2.17; Al -1.84 -2.10 -1.42; Zr -2.75 0.12 1.68; Zr 0.14 -0.64 3.22; Al -0.85 3.07 1.14; Zr 3.46 -0.49 0.09; Al -1.30 2.40 -2.20"}, "cell 2": {"from_its_crystal_eV": 3.93, "charge_correction_in_that_eV": 1.36, "film's_bonds_changed": {"broken": {"Al–O": 1, "Zr–O": 3}, "made": {"Al–O": 2, "Zr–O": 4}}, "neighbours_Å": "O 2.04, O 2.07, O 2.17, O 2.23, O 2.43, O 2.68", "guest's_Bader_charge_e": 2.12, "cell's_moment_μB": 0, "lowest_empty_level": {"over_the_film's_valence_edge_eV": 1.22, "share_on_the_guest": 0.3}, "atoms_within_3.6_Å_of_the_guest_xyz": "O 1.09 -1.68 -0.38; O -1.10 1.43 1.03; O 0.03 1.76 -1.27; O -1.93 -0.95 -0.60; O -0.57 -1.05 2.12; O 2.10 -0.26 1.65; Al -0.43 2.92 0.16; O 2.94 1.35 -0.24; Zr -2.29 0.14 2.34; O 1.33 2.97 0.57; O 2.07 -0.49 -2.72; Al -3.39 0.12 -0.79; O -0.46 0.55 -3.42; Zr 0.99 -2.28 -2.46; Al 0.78 -3.38 0.50; Al 3.21 -1.33 0.81; O 1.16 1.62 2.99"}}}}, "doubts": ["Some of these results are doubtful; see the notes after them."], "notes_on_the_results": {"doubts": ["At charge 0 in cell 2, in r²SCAN, r²SCAN+rVV10, PBEsol, HSE06 and DD-PBE0, an electron lies in the film, away from the guest.", "At charge +1 in cell 2, in r²SCAN, r²SCAN+rVV10, PBEsol, HSE06 and DD-PBE0, an electron lies in the film, away from the guest."]}, "run_times": ["the guest's starting places, by geometry alone, 2 runs: 6 s each on 4 vCPUs (AMD EPYC 9755).", "relaxations with a learned potential, and not DFT, 20 runs (111 atoms): 7 to 21 s each on one shared H100.", "relaxations at each charge, in r²SCAN at the searches' cutoff, in our DFT code, 2 runs (111 atoms): 115 to 161 s each on one H100.", "relaxations at each charge, in r²SCAN at the searches' cutoff, in our DFT code, 12 runs (111 atoms): 172 to 1,033 s each on 4 vCPUs (AMD EPYC 9755).", "relaxations of the film with the guest taken out, in r²SCAN at the searches' cutoff, in our DFT code, 6 runs (110 atoms): 188 to 919 s each on 4 vCPUs (AMD EPYC 9755).", "single points in r²SCAN, with the search for lower states, in our DFT code, 6 runs (110 atoms): 72 to 354 s each on 8 vCPUs (AMD EPYC 9755).", "single points in r²SCAN, then r²SCAN+rVV10, then PBEsol, with the search for lower states, in our DFT code, 12 runs (110 to 111 atoms): 90 to 528 s each on 8 vCPUs (AMD EPYC, AMD EPYC 9755).", "single points in HSE06, then DD-PBE0, with the search for lower states, in our DFT code, 2 runs (110 atoms): 14 to 20 s each on one H200.", "single points in HSE06, then DD-PBE0, with the search for lower states, in our DFT code, 10 runs (111 atoms): 15 to 52 s each on one H100.", "the free atom in r²SCAN, in our DFT code (1 atoms): 520 s on 8 vCPUs (AMD EPYC).", "the free atom in r²SCAN+rVV10, in our DFT code (1 atoms): 533 s on 8 vCPUs (AMD EPYC).", "the free atom in PBEsol, in our DFT code (1 atoms): 472 s on 8 vCPUs (AMD EPYC).", "the free atom in HSE06, in our DFT code (1 atoms): 110 s on 8 vCPUs (AMD EPYC).", "the free atom in DD-PBE0, in our DFT code (1 atoms): 146 s on 8 vCPUs (AMD EPYC 9755).", "the guest's own crystal, relaxed in r²SCAN, in our DFT code (1 atoms): 16 s on 8 vCPUs (AMD EPYC).", "the guest's own crystal, relaxed in r²SCAN+rVV10, in our DFT code (1 atoms): 16 s on 8 vCPUs (AMD EPYC).", "the guest's own crystal, relaxed in PBEsol, in our DFT code (1 atoms): 12 s on 8 vCPUs (AMD EPYC)."]}